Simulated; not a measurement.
{"series": "A molecule parts over two of the surface's atoms (the etchant: HCl; the surface: GaN(10-10), with one F on each top Ga and one H on each top N; the atoms to which its halves are drawn: Ga and NH)", "what_changes": "the proton's relay", "about": "These values are gathered from the members' own records, and the series may have further members that aren't given here. A pair of members is compared in the methods that have both. The methods disagree on it if two put it in opposite orders, each by more than any stated margin, and it's otherwise too close to tell if one is within that margin. Signs are counted likewise. A percentage is null where the mean size is within the margin. Agreement between methods doesn't show that they're right.", "quantities": [{"quantity": "the barrier from the lowest earlier minimum on the surface to the saddle, in eV", "methods_and_checks": ["Plane-wave PAW DFT on slabs in VASP 6.6.1, with no zero-point terms. A learned potential proposed the structures, r²SCAN+rVV10 converged them, and any other method is a single point on those. This sort of step hasn't been checked against measurements. Where 17 saddles from the same search were set against experiments, mostly for small molecules on silicon and metals, r²SCAN+rVV10's energy from the gas was off by 0.38 eV on average (70% of their mean size), and too low in 16. These checks, and any counts of repeated searches, are from calculations in our DFT code, another code. The quickest 26 of 28 steps that were searched afresh in both codes had the same sort of outcome, though in one a search found only a part of the path. Their r²SCAN+rVV10 barriers and other energies differed by a mean 0.018 eV (under 2%), and by at most 0.05 eV but for two reaction energies (0.13 and 0.28 eV), whose searches probably found different products. The other 2 weren't compared. RPBE has no dispersion term, so can put a state that dispersion binds, as it does a large adsorbed molecule, far too high. The methods' agreement is therefore also counted without it."], "members": [{"member": "H₂O", "note": "Its own record lists a doubt.", "r²SCAN+rVV10": 1.68, "HSE06-D3(BJ)": 1.91, "rev-vdW-DF2": 1.75, "RPBE": 2.23}, {"member": "none", "r²SCAN+rVV10": 1.89, "HSE06-D3(BJ)": 2.03, "rev-vdW-DF2": 1.9, "RPBE": 2.19}], "agreement": {"margin": 0.03, "all methods but RPBE": {"on_each_member's_sign": {"agree": 2, "disagree": 0}, "on_each_pair's_order": {"agree": 1, "disagree": 0}}, "all methods": {"on_each_member's_sign": {"agree": 2, "disagree": 0}, "on_each_pair's_order": {"agree": 0, "disagree": 1}}, "HSE06-D3(BJ) against r²SCAN+rVV10": {"on_each_member's_sign": {"agree": 2, "disagree": 0}, "on_each_pair's_order": {"agree": 1, "disagree": 0}, "mean_difference": 0.185, "mean_absolute_difference_as_percent_of_the_mean_size": 10.4, "mean_absolute_difference_in_changes_between_members_as_percent_of_their_mean_size": 42.9}, "rev-vdW-DF2 against r²SCAN+rVV10": {"on_each_member's_sign": {"agree": 2, "disagree": 0}, "on_each_pair's_order": {"agree": 1, "disagree": 0}, "mean_difference": 0.04, "mean_absolute_difference_as_percent_of_the_mean_size": 2.2, "mean_absolute_difference_in_changes_between_members_as_percent_of_their_mean_size": 28.6}, "RPBE against r²SCAN+rVV10": {"on_each_member's_sign": {"agree": 2, "disagree": 0}, "on_each_pair's_order": {"agree": 0, "disagree": 1}, "mean_difference": 0.425, "mean_absolute_difference_as_percent_of_the_mean_size": 23.8, "mean_absolute_difference_in_changes_between_members_as_percent_of_their_mean_size": 119.0}}}, {"quantity": "the largest rise on the whole way from the reactants to the products, any desorption included, in eV", "methods_and_checks": ["Plane-wave PAW DFT on slabs in VASP 6.6.1, with no zero-point terms. A learned potential proposed the structures, r²SCAN+rVV10 converged them, and any other method is a single point on those. This sort of step hasn't been checked against measurements. Where 17 saddles from the same search were set against experiments, mostly for small molecules on silicon and metals, r²SCAN+rVV10's energy from the gas was off by 0.38 eV on average (70% of their mean size), and too low in 16. These checks, and any counts of repeated searches, are from calculations in our DFT code, another code. The quickest 26 of 28 steps that were searched afresh in both codes had the same sort of outcome, though in one a search found only a part of the path. Their r²SCAN+rVV10 barriers and other energies differed by a mean 0.018 eV (under 2%), and by at most 0.05 eV but for two reaction energies (0.13 and 0.28 eV), whose searches probably found different products. The other 2 weren't compared. RPBE has no dispersion term, so can put a state that dispersion binds, as it does a large adsorbed molecule, far too high. The methods' agreement is therefore also counted without it."], "members": [{"member": "H₂O", "note": "Its own record lists a doubt. It includes the relay's own desorption. In r²SCAN+rVV10 its surface after the step lies 0.45 eV above the lowest product found, so a better way to the gas may need up to that much less.", "r²SCAN+rVV10": 2.07, "HSE06-D3(BJ)": 2.06, "rev-vdW-DF2": 2.04, "RPBE": 2.23}, {"member": "none", "r²SCAN+rVV10": 1.89, "HSE06-D3(BJ)": 2.03, "rev-vdW-DF2": 1.9, "RPBE": 2.19}], "agreement": {"margin": 0.03, "all methods but RPBE": {"on_each_member's_sign": {"agree": 2, "disagree": 0}, "on_each_pair's_order": {"agree": 0, "disagree": 0, "too_close_to_tell": 1}}, "all methods": {"on_each_member's_sign": {"agree": 2, "disagree": 0}, "on_each_pair's_order": {"agree": 0, "disagree": 0, "too_close_to_tell": 1}}, "HSE06-D3(BJ) against r²SCAN+rVV10": {"on_each_member's_sign": {"agree": 2, "disagree": 0}, "on_each_pair's_order": {"agree": 0, "disagree": 0, "too_close_to_tell": 1}, "mean_difference": 0.065, "mean_absolute_difference_as_percent_of_the_mean_size": 3.8, "mean_absolute_difference_in_changes_between_members_as_percent_of_their_mean_size": 83.3}, "rev-vdW-DF2 against r²SCAN+rVV10": {"on_each_member's_sign": {"agree": 2, "disagree": 0}, "on_each_pair's_order": {"agree": 1, "disagree": 0}, "mean_difference": -0.01, "mean_absolute_difference_as_percent_of_the_mean_size": 1.0, "mean_absolute_difference_in_changes_between_members_as_percent_of_their_mean_size": 22.2}, "RPBE against r²SCAN+rVV10": {"on_each_member's_sign": {"agree": 2, "disagree": 0}, "on_each_pair's_order": {"agree": 1, "disagree": 0}, "mean_difference": 0.23, "mean_absolute_difference_as_percent_of_the_mean_size": 11.6, "mean_absolute_difference_in_changes_between_members_as_percent_of_their_mean_size": 77.8}}}, {"quantity": "the saddle's energy from the gas, in eV", "methods_and_checks": ["Plane-wave PAW DFT on slabs in VASP 6.6.1, with no zero-point terms. A learned potential proposed the structures, r²SCAN+rVV10 converged them, and any other method is a single point on those. This sort of step hasn't been checked against measurements. Where 17 saddles from the same search were set against experiments, mostly for small molecules on silicon and metals, r²SCAN+rVV10's energy from the gas was off by 0.38 eV on average (70% of their mean size), and too low in 16. These checks, and any counts of repeated searches, are from calculations in our DFT code, another code. The quickest 26 of 28 steps that were searched afresh in both codes had the same sort of outcome, though in one a search found only a part of the path. Their r²SCAN+rVV10 barriers and other energies differed by a mean 0.018 eV (under 2%), and by at most 0.05 eV but for two reaction energies (0.13 and 0.28 eV), whose searches probably found different products. The other 2 weren't compared. RPBE has no dispersion term, so can put a state that dispersion binds, as it does a large adsorbed molecule, far too high. The methods' agreement is therefore also counted without it."], "members": [{"member": "H₂O", "note": "Its own record lists a doubt.", "r²SCAN+rVV10": 0.48, "HSE06-D3(BJ)": 0.81, "rev-vdW-DF2": 0.72, "RPBE": 1.96}, {"member": "none", "r²SCAN+rVV10": 1.39, "HSE06-D3(BJ)": 1.55, "rev-vdW-DF2": 1.48, "RPBE": 2.15}], "agreement": {"margin": 0.03, "all methods but RPBE": {"on_each_member's_sign": {"agree": 2, "disagree": 0}, "on_each_pair's_order": {"agree": 1, "disagree": 0}}, "all methods": {"on_each_member's_sign": {"agree": 2, "disagree": 0}, "on_each_pair's_order": {"agree": 1, "disagree": 0}}, "HSE06-D3(BJ) against r²SCAN+rVV10": {"on_each_member's_sign": {"agree": 2, "disagree": 0}, "on_each_pair's_order": {"agree": 1, "disagree": 0}, "mean_difference": 0.245, "mean_absolute_difference_as_percent_of_the_mean_size": 26.2, "mean_absolute_difference_in_changes_between_members_as_percent_of_their_mean_size": 18.7}, "rev-vdW-DF2 against r²SCAN+rVV10": {"on_each_member's_sign": {"agree": 2, "disagree": 0}, "on_each_pair's_order": {"agree": 1, "disagree": 0}, "mean_difference": 0.165, "mean_absolute_difference_as_percent_of_the_mean_size": 17.6, "mean_absolute_difference_in_changes_between_members_as_percent_of_their_mean_size": 16.5}, "RPBE against r²SCAN+rVV10": {"on_each_member's_sign": {"agree": 2, "disagree": 0}, "on_each_pair's_order": {"agree": 1, "disagree": 0}, "mean_difference": 1.12, "mean_absolute_difference_as_percent_of_the_mean_size": 119.8, "mean_absolute_difference_in_changes_between_members_as_percent_of_their_mean_size": 79.1}}}, {"quantity": "the adsorption energy, in eV", "methods_and_checks": ["Plane-wave PAW DFT on slabs in VASP 6.6.1, with no zero-point terms. A learned potential proposed the structures, r²SCAN+rVV10 converged them, and any other method is a single point on those. This sort of step hasn't been checked against measurements. Where 17 saddles from the same search were set against experiments, mostly for small molecules on silicon and metals, r²SCAN+rVV10's energy from the gas was off by 0.38 eV on average (70% of their mean size), and too low in 16. These checks, and any counts of repeated searches, are from calculations in our DFT code, another code. The quickest 26 of 28 steps that were searched afresh in both codes had the same sort of outcome, though in one a search found only a part of the path. Their r²SCAN+rVV10 barriers and other energies differed by a mean 0.018 eV (under 2%), and by at most 0.05 eV but for two reaction energies (0.13 and 0.28 eV), whose searches probably found different products. The other 2 weren't compared. RPBE has no dispersion term, so can put a state that dispersion binds, as it does a large adsorbed molecule, far too high. The methods' agreement is therefore also counted without it."], "members": [{"member": "H₂O", "note": "Its own record lists a doubt.", "r²SCAN+rVV10": -1.2, "HSE06-D3(BJ)": -1.1, "rev-vdW-DF2": -1.03, "RPBE": -0.27}, {"member": "none", "r²SCAN+rVV10": -0.5, "HSE06-D3(BJ)": -0.48, "rev-vdW-DF2": -0.42, "RPBE": -0.03}], "agreement": {"margin": 0.03, "all methods but RPBE": {"on_each_member's_sign": {"agree": 2, "disagree": 0}, "on_each_pair's_order": {"agree": 1, "disagree": 0}}, "all methods": {"on_each_member's_sign": {"agree": 1, "disagree": 0, "too_close_to_tell": 1}, "on_each_pair's_order": {"agree": 1, "disagree": 0}}, "HSE06-D3(BJ) against r²SCAN+rVV10": {"on_each_member's_sign": {"agree": 2, "disagree": 0}, "on_each_pair's_order": {"agree": 1, "disagree": 0}, "mean_difference": 0.06, "mean_absolute_difference_as_percent_of_the_mean_size": 7.1, "mean_absolute_difference_in_changes_between_members_as_percent_of_their_mean_size": 11.4}, "rev-vdW-DF2 against r²SCAN+rVV10": {"on_each_member's_sign": {"agree": 2, "disagree": 0}, "on_each_pair's_order": {"agree": 1, "disagree": 0}, "mean_difference": 0.125, "mean_absolute_difference_as_percent_of_the_mean_size": 14.7, "mean_absolute_difference_in_changes_between_members_as_percent_of_their_mean_size": 12.9}, "RPBE against r²SCAN+rVV10": {"on_each_member's_sign": {"agree": 1, "disagree": 0, "too_close_to_tell": 1}, "on_each_pair's_order": {"agree": 1, "disagree": 0}, "mean_difference": 0.7, "mean_absolute_difference_as_percent_of_the_mean_size": 82.4, "mean_absolute_difference_in_changes_between_members_as_percent_of_their_mean_size": 65.7}}}, {"quantity": "the reaction energy, in eV", "methods_and_checks": ["Plane-wave PAW DFT on slabs in VASP 6.6.1, with no zero-point terms. A learned potential proposed the structures, r²SCAN+rVV10 converged them, and any other method is a single point on those. This sort of step hasn't been checked against measurements. Where 17 saddles from the same search were set against experiments, mostly for small molecules on silicon and metals, r²SCAN+rVV10's energy from the gas was off by 0.38 eV on average (70% of their mean size), and too low in 16. These checks, and any counts of repeated searches, are from calculations in our DFT code, another code. The quickest 26 of 28 steps that were searched afresh in both codes had the same sort of outcome, though in one a search found only a part of the path. Their r²SCAN+rVV10 barriers and other energies differed by a mean 0.018 eV (under 2%), and by at most 0.05 eV but for two reaction energies (0.13 and 0.28 eV), whose searches probably found different products. The other 2 weren't compared. RPBE has no dispersion term, so can put a state that dispersion binds, as it does a large adsorbed molecule, far too high. The methods' agreement is therefore also counted without it. A relay comes back unchanged, so it can't change this energy. Any differences here only show which forms of the surface and the product each case's search found."], "members": [{"member": "H₂O", "note": "Its own record lists a doubt. It's to the lowest product found, which is at another bond or site than the path. The path's own is +0.87 eV in r²SCAN+rVV10. The lowest product also has Ga85–F99 and Ga87–F101 formed, and Ga85–N91, Ga87–F99 and Ga89–F101 parted, which its energy includes. ", "r²SCAN+rVV10": 0.42, "HSE06-D3(BJ)": 0.49, "rev-vdW-DF2": 0.6, "RPBE": 1.29}, {"member": "none", "note": "Its path ends as Cl (on 1 Ga) + *NH–H. It's to the lowest product found, which is at another bond or site than the path. The path's own is +0.87 eV in r²SCAN+rVV10. The lowest product also has Ga85–F99 and Ga87–F101 formed, and Ga85–N91, Ga87–F99 and Ga89–F101 parted, which its energy includes. The lowest product found is another form of Cl (on 1 Ga) + *NH–H. ", "r²SCAN+rVV10": 0.42, "HSE06-D3(BJ)": 0.49, "rev-vdW-DF2": 0.6, "RPBE": 1.29}], "agreement": {"margin": 0.03, "all methods but RPBE": {"on_each_member's_sign": {"agree": 2, "disagree": 0}, "on_each_pair's_order": {"agree": 0, "disagree": 0, "too_close_to_tell": 1}}, "all methods": {"on_each_member's_sign": {"agree": 2, "disagree": 0}, "on_each_pair's_order": {"agree": 0, "disagree": 0, "too_close_to_tell": 1}}, "HSE06-D3(BJ) against r²SCAN+rVV10": {"on_each_member's_sign": {"agree": 2, "disagree": 0}, "on_each_pair's_order": {"agree": 0, "disagree": 0, "too_close_to_tell": 1}, "mean_difference": 0.07, "mean_absolute_difference_as_percent_of_the_mean_size": 16.7, "mean_absolute_difference_in_changes_between_members_as_percent_of_their_mean_size": null}, "rev-vdW-DF2 against r²SCAN+rVV10": {"on_each_member's_sign": {"agree": 2, "disagree": 0}, "on_each_pair's_order": {"agree": 0, "disagree": 0, "too_close_to_tell": 1}, "mean_difference": 0.18, "mean_absolute_difference_as_percent_of_the_mean_size": 42.9, "mean_absolute_difference_in_changes_between_members_as_percent_of_their_mean_size": null}, "RPBE against r²SCAN+rVV10": {"on_each_member's_sign": {"agree": 2, "disagree": 0}, "on_each_pair's_order": {"agree": 0, "disagree": 0, "too_close_to_tell": 1}, "mean_difference": 0.87, "mean_absolute_difference_as_percent_of_the_mean_size": 207.1, "mean_absolute_difference_in_changes_between_members_as_percent_of_their_mean_size": null}}}]}